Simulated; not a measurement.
{"material": "Si₀.₁₈₇₅Ge₀.₈₁₂₅/Ge on Si₀.₂₅Ge₀.₇₅(001)", "family": "junctions of silicon, germanium and tin", "design": {"substrate": "Si0.25Ge0.75", "face": "001", "first": "Si0.1875Ge0.8125", "second": "Ge"}, "junction": "Si₀.₁₈₇₅Ge₀.₈₁₂₅/Ge on Si₀.₂₅Ge₀.₇₅(001)", "substrate": "Si0.25Ge0.75", "face": "001", "method": "VASP. Each layer is strained to the substrate's lattice and relaxed in r²SCAN+rVV10. Its band edges are HSE06's, plus the shift that spin–orbit coupling gives the valence edge in r²SCAN. A superlattice of the two, relaxed in r²SCAN, lines them up. An alloy's conduction edge is the centre of its lowest unfolded valley. Its valence edge comes from the centre of its cell's three top levels, split again by the standard three-band formula, with its parents' calculated splitting under this strain and the cell's own strength of spin–orbit coupling.", "check_against_measurements": {"summary": "Against 19 measured junctions on (001), the barrier for holes missed by 0.10 eV on average, which passed narrowly. Most were measured by only one laboratory each, 17 have pure silicon as one side, and only three differ in tin, by up to 10%. The four barriers for electrons all join silicon to alloys with at most 35% germanium, so those in germanium-rich or tin alloys are unchecked, as are junctions of germanium with its tin alloys, the (110) face and the gaps.", "properties": {"barrier for holes": {"bar": "met", "least_change_taken_as_resolved": "0.2 eV"}, "barrier for electrons": {"bar": "missed, with only four measured junctions against the six needed, though those were 0.05 eV off on average", "least_change_taken_as_resolved": "0.2 eV"}}}, "limits": "The atoms are at rest and the interfaces abrupt. Each layer is taken as coherent and uniform, whether or not it could be grown so. This method's gaps are mostly too small, by up to about 0.3 eV in cubic III–V compounds, 0.5 in cubic II–VI ones and 0.9 in ZnO, so it can close a narrow gap that is really open. Against the centre of the top levels in cells of 256 atoms, in r²SCAN without spin–orbit coupling, an alloy's valence edge was mostly within 0.04 eV, but up to 0.12 too low in alloys of very unlike anions, whose highest, partly localised level lay up to 0.18 above it. The small cell also mixes the valleys, so the conduction edge can lie 0.3 eV above the cell's lowest level, and is then uncertain by about 0.1.", "definition": "A barrier is the step in energy that a carrier meets in passing from the first layer into the second, as the mean of the superlattice's two interfaces. For electrons it is the second layer's conduction edge less the first's, and for holes the first layer's valence edge less the second's.", "barriers_eV": {"HSE06": {"electrons": -0.035, "holes": -0.18}, "HSE06 with spin–orbit coupling": {"electrons": -0.035, "holes": -0.194}}, "alignment_as_calculated": "of type I, with both carriers in the second layer, though its smaller barrier is near enough to zero for the method's error to change the type", "first_layer": {"material": "Si0.1875Ge0.8125", "cell": "one special quasirandom structure of 32 atoms", "unstrained_a_by_Vegards_law_A": 5.609, "mean_strain_in_plane_percent": -0.23, "strain_along_growth_axis_percent": 0.04, "mean_tensile_stress_in_plane_GPa": -0.2, "mean_bond_lengths_A": {"Ge–Ge": 2.44, "Si–Ge": 2.402, "Si–Si": 2.362}, "band_gap_eV": {"HSE06": 1.015, "HSE06 with spin–orbit coupling": 0.932}, "HSE06_valleys_above_conduction_edge_eV": {"Δ": [0.0, 0.0, 0.0], "L": [0.01, 0.02, 0.03, 0.02], "X": [0.12, 0.12, 0.11], "Γ": [0.49]}, "splitting_of_top_two_valence_bands_from_its_parents_under_this_strain_eV": 0.022, "small_cells_own_highest_level_above_the_valence_edge_eV": -0.0, "structure_before_relaxing": {"cell_A": [[7.914, 0.0, 0.0], [0.0, 7.914, 0.0], [0.0, 0.0, 11.242]], "symbols": ["Ge", "Ge", "Si", "Ge", "Si", "Ge", "Ge", "Ge", "Ge", "Ge", "Ge", "Ge", "Si", "Ge", "Ge", "Ge", "Ge", "Si", "Ge", "Ge", "Ge", "Ge", "Ge", "Ge", "Ge", "Ge", "Si", "Ge", "Ge", "Si", "Ge", "Ge"], "positions_A": [[0.0, 0.0, 0.703], [1.978, 0.0, 2.108], [1.978, 1.978, 3.513], [0.0, 1.978, 4.919], [0.0, 0.0, 6.324], [1.978, 0.0, 7.729], [1.978, 1.978, 9.135], [0.0, 1.978, 10.54], [0.0, 3.957, 0.703], [1.978, 3.957, 2.108], [1.978, 5.935, 3.513], [0.0, 5.935, 4.919], [0.0, 3.957, 6.324], [1.978, 3.957, 7.729], [1.978, 5.935, 9.135], [0.0, 5.935, 10.54], [3.957, 0.0, 0.703], [5.935, 0.0, 2.108], [5.935, 1.978, 3.513], [3.957, 1.978, 4.919], [3.957, 0.0, 6.324], [5.935, 0.0, 7.729], [5.935, 1.978, 9.135], [3.957, 1.978, 10.54], [3.957, 3.957, 0.703], [5.935, 3.957, 2.108], [5.935, 5.935, 3.513], [3.957, 5.935, 4.919], [3.957, 3.957, 6.324], [5.935, 3.957, 7.729], [5.935, 5.935, 9.135], [3.957, 5.935, 10.54]]}, "structure_after_relaxing": {"cell_A": [[7.914, 0.0, 0.0], [0.0, 7.914, 0.0], [0.0, 0.0, 11.222]], "symbols": ["Ge", "Ge", "Si", "Ge", "Si", "Ge", "Ge", "Ge", "Ge", "Ge", "Ge", "Ge", "Si", "Ge", "Ge", "Ge", "Ge", "Si", "Ge", "Ge", "Ge", "Ge", "Ge", "Ge", "Ge", "Ge", "Si", "Ge", "Ge", "Si", "Ge", "Ge"], "positions_A": [[-0.032, -0.001, 0.732], [1.974, 0.026, 2.133], [1.969, 1.982, 3.526], [0.019, 1.98, 4.933], [-0.001, 0.001, 6.298], [1.95, -0.004, 7.686], [1.971, 1.974, 9.113], [-0.014, 1.976, 10.527], [-0.001, 3.956, 0.713], [1.974, 3.929, 2.133], [1.969, 5.931, 3.526], [-0.035, 5.936, 4.933], [-0.028, 3.957, 6.315], [1.951, 3.961, 7.688], [1.971, 5.94, 9.113], [-0.004, 5.936, 10.527], [3.989, -0.001, 0.731], [5.94, -0.025, 2.134], [5.945, 1.952, 3.499], [3.938, 1.98, 4.886], [3.956, 0.001, 6.299], [5.963, 0.005, 7.685], [5.944, 2.006, 9.082], [3.971, 1.977, 10.515], [3.958, 3.956, 0.713], [5.94, 3.984, 2.134], [5.944, 5.961, 3.5], [3.99, 5.936, 4.886], [3.987, 3.958, 6.315], [5.963, 3.953, 7.685], [5.944, 5.909, 9.082], [3.963, 5.936, 10.515]]}}, "second_layer": {"material": "Ge", "cell": "four atoms", "unstrained_a_by_Vegards_law_A": 5.65, "mean_strain_in_plane_percent": -0.96, "strain_along_growth_axis_percent": 0.76, "mean_tensile_stress_in_plane_GPa": -1.5, "mean_bond_lengths_A": {"Ge–Ge": 2.437}, "band_gap_eV": {"HSE06": 0.8, "HSE06 with spin–orbit coupling": 0.704}, "HSE06_valleys_above_conduction_edge_eV": {"L": [0.0, 0.0, 0.0, 0.0], "Δ": [0.13, 0.13, 0.3], "Γ": [0.17], "X": [0.34, 0.34, 0.48]}, "r2SCAN_splitting_of_top_two_valence_bands_eV": 0.078, "structure_before_relaxing": {"cell_A": [[3.957, 0.0, 0.0], [0.0, 3.957, 0.0], [0.0, 0.0, 5.701]], "symbols": ["Ge", "Ge", "Ge", "Ge"], "positions_A": [[0.0, 0.0, 0.713], [1.978, 0.0, 2.138], [1.978, 1.978, 3.563], [0.0, 1.978, 4.989]]}, "structure_after_relaxing": {"cell_A": [[3.957, 0.0, 0.0], [0.0, 3.957, 0.0], [0.0, 0.0, 5.693]], "symbols": ["Ge", "Ge", "Ge", "Ge"], "positions_A": [[0.0, -0.0, 0.712], [1.978, 0.0, 2.135], [1.978, 1.978, 3.558], [-0.0, 1.978, 4.981]]}}, "superlattice_before_relaxing": {"cell_A": [[7.914, 0.0, 0.0], [0.0, 7.914, 0.0], [0.0, 0.0, 33.912]], "symbols": ["Ge", "Ge", "Si", "Ge", "Si", "Ge", "Ge", "Ge", "Ge", "Ge", "Ge", "Ge", "Si", "Ge", "Ge", "Ge", "Ge", "Si", "Ge", "Ge", "Ge", "Ge", "Ge", "Ge", "Ge", "Ge", "Si", "Ge", "Ge", "Si", "Ge", "Ge", "Ge", "Ge", "Si", "Ge", "Ge", "Ge", "Ge", "Ge", "Ge", "Si", "Ge", "Ge", "Ge", "Ge", "Si", "Ge", "Ge", "Ge", "Ge", "Ge", "Ge", "Ge", "Ge", "Ge", "Ge", "Ge", "Ge", "Ge", "Ge", "Ge", "Ge", "Ge", "Ge", "Ge", "Ge", "Ge", "Ge", "Ge", "Ge", "Ge", "Ge", "Ge", "Ge", "Ge", "Ge", "Ge", "Ge", "Ge", "Ge", "Ge", "Ge", "Ge", "Ge", "Ge", "Ge", "Ge", "Ge", "Ge", "Ge", "Ge", "Ge", "Ge", "Ge", "Ge"], "positions_A": [[7.882, 7.913, 0.732], [1.974, 0.026, 2.133], [1.969, 1.982, 3.526], [0.019, 1.98, 4.933], [7.913, 0.001, 6.298], [1.95, 7.909, 7.686], [1.971, 1.974, 9.113], [7.9, 1.976, 10.527], [7.913, 3.956, 0.713], [1.974, 3.929, 2.133], [1.969, 5.931, 3.526], [7.879, 5.936, 4.933], [7.886, 3.957, 6.315], [1.951, 3.961, 7.688], [1.971, 5.94, 9.113], [7.909, 5.936, 10.527], [3.989, 7.913, 0.731], [5.94, 7.889, 2.134], [5.945, 1.952, 3.499], [3.938, 1.98, 4.886], [3.956, 0.001, 6.299], [5.963, 0.005, 7.685], [5.944, 2.006, 9.082], [3.971, 1.977, 10.515], [3.958, 3.956, 0.713], [5.94, 3.984, 2.134], [5.944, 5.961, 3.5], [3.99, 5.936, 4.886], [3.987, 3.958, 6.315], [5.963, 3.953, 7.685], [5.944, 5.909, 9.082], [3.963, 5.936, 10.515], [7.882, 7.913, 11.954], [1.974, 0.026, 13.356], [1.969, 1.982, 14.748], [0.019, 1.98, 16.156], [7.913, 3.956, 11.936], [1.974, 3.929, 13.355], [1.969, 5.931, 14.748], [7.879, 5.936, 16.156], [3.989, 7.913, 11.954], [5.94, 7.889, 13.356], [5.945, 1.952, 14.721], [3.938, 1.98, 16.108], [3.958, 3.956, 11.936], [5.94, 3.984, 13.357], [5.944, 5.961, 14.722], [3.99, 5.936, 16.108], [0.0, 0.0, 17.545], [1.978, 0.0, 18.968], [1.978, 1.978, 20.391], [0.0, 1.978, 21.815], [0.0, 0.0, 23.238], [1.978, 0.0, 24.661], [1.978, 1.978, 26.084], [0.0, 1.978, 27.508], [0.0, 0.0, 28.931], [1.978, 0.0, 30.354], [1.978, 1.978, 31.777], [0.0, 1.978, 33.2], [0.0, 3.957, 17.545], [1.978, 3.957, 18.968], [1.978, 5.935, 20.391], [0.0, 5.935, 21.815], [0.0, 3.957, 23.238], [1.978, 3.957, 24.661], [1.978, 5.935, 26.084], [0.0, 5.935, 27.508], [0.0, 3.957, 28.931], [1.978, 3.957, 30.354], [1.978, 5.935, 31.777], [0.0, 5.935, 33.2], [3.957, 0.0, 17.545], [5.935, 0.0, 18.968], [5.935, 1.978, 20.391], [3.957, 1.978, 21.815], [3.957, 0.0, 23.238], [5.935, 0.0, 24.661], [5.935, 1.978, 26.084], [3.957, 1.978, 27.508], [3.957, 0.0, 28.931], [5.935, 0.0, 30.354], [5.935, 1.978, 31.777], [3.957, 1.978, 33.2], [3.957, 3.957, 17.545], [5.935, 3.957, 18.968], [5.935, 5.935, 20.391], [3.957, 5.935, 21.815], [3.957, 3.957, 23.238], [5.935, 3.957, 24.661], [5.935, 5.935, 26.084], [3.957, 5.935, 27.508], [3.957, 3.957, 28.931], [5.935, 3.957, 30.354], [5.935, 5.935, 31.777], [3.957, 5.935, 33.2]]}, "superlattice_after_relaxing": {"cell_A": [[7.914, 0.0, 0.0], [0.0, 7.914, 0.0], [0.0, 0.0, 33.912]], "symbols": ["Ge", "Ge", "Si", "Ge", "Si", "Ge", "Ge", "Ge", "Ge", "Ge", "Ge", "Ge", "Si", "Ge", "Ge", "Ge", "Ge", "Si", "Ge", "Ge", "Ge", "Ge", "Ge", "Ge", "Ge", "Ge", "Si", "Ge", "Ge", "Si", "Ge", "Ge", "Ge", "Ge", "Si", "Ge", "Ge", "Ge", "Ge", "Ge", "Ge", "Si", "Ge", "Ge", "Ge", "Ge", "Si", "Ge", "Ge", "Ge", "Ge", "Ge", "Ge", "Ge", "Ge", "Ge", "Ge", "Ge", "Ge", "Ge", "Ge", "Ge", "Ge", "Ge", "Ge", "Ge", "Ge", "Ge", "Ge", "Ge", "Ge", "Ge", "Ge", "Ge", "Ge", "Ge", "Ge", "Ge", "Ge", "Ge", "Ge", "Ge", "Ge", "Ge", "Ge", "Ge", "Ge", "Ge", "Ge", "Ge", "Ge", "Ge", "Ge", "Ge", "Ge", "Ge"], "positions_A": [[7.888, 7.913, 0.727], [1.971, 0.027, 2.139], [1.967, 1.984, 3.525], [0.018, 1.98, 4.932], [7.913, 0.001, 6.296], [1.949, 7.909, 7.683], [1.969, 1.974, 9.11], [7.899, 1.978, 10.526], [7.913, 3.956, 0.698], [1.971, 3.929, 2.128], [1.967, 5.93, 3.525], [7.878, 5.935, 4.932], [7.884, 3.957, 6.314], [1.95, 3.961, 7.685], [1.969, 5.94, 9.11], [7.908, 5.935, 10.526], [3.982, 7.913, 0.74], [5.943, 7.888, 2.128], [5.946, 1.952, 3.493], [3.938, 1.981, 4.882], [3.957, 0.001, 6.295], [5.964, 0.005, 7.682], [5.945, 2.007, 9.077], [3.972, 1.978, 10.508], [3.957, 3.956, 0.712], [5.943, 3.984, 2.126], [5.946, 5.961, 3.494], [3.991, 5.935, 4.881], [3.988, 3.958, 6.312], [5.963, 3.953, 7.682], [5.946, 5.908, 9.077], [3.964, 5.935, 10.508], [7.88, 7.913, 11.952], [1.979, 0.026, 13.342], [1.98, 1.975, 14.738], [0.023, 1.974, 16.124], [7.913, 3.956, 11.938], [1.979, 3.929, 13.353], [1.978, 5.938, 14.738], [7.882, 5.942, 16.124], [3.991, 7.913, 11.942], [5.934, 7.889, 13.352], [5.935, 1.951, 14.718], [3.934, 1.974, 16.122], [3.958, 3.956, 11.929], [5.935, 3.984, 13.355], [5.933, 5.963, 14.719], [3.987, 5.942, 16.122], [0.0, 0.001, 17.555], [1.98, -0.005, 18.974], [1.979, 1.981, 20.388], [0.002, 1.98, 21.817], [0.001, 0.0, 23.24], [1.978, -0.0, 24.665], [1.978, 1.979, 26.088], [0.001, 1.979, 27.512], [0.0, -0.0, 28.934], [1.98, 0.001, 30.357], [1.98, 1.971, 31.793], [-0.01, 1.971, 33.203], [-0.006, 3.958, 17.545], [1.98, 3.963, 18.963], [1.979, 5.934, 20.397], [-0.001, 5.935, 21.817], [0.0, 3.957, 23.242], [1.978, 3.957, 24.665], [1.978, 5.935, 26.088], [0.001, 5.935, 27.512], [0.002, 3.957, 28.938], [1.98, 3.955, 30.368], [1.98, 5.942, 31.784], [0.002, 5.941, 33.203], [3.957, 0.001, 17.552], [5.934, 0.006, 18.975], [5.935, 1.979, 20.4], [3.955, 1.98, 21.818], [3.956, 0.0, 23.241], [5.936, 0.0, 24.665], [5.936, 1.979, 26.088], [3.957, 1.979, 27.511], [3.957, -0.0, 28.932], [5.934, -0.002, 30.356], [5.934, 1.977, 31.776], [3.967, 1.971, 33.212], [3.963, 3.958, 17.542], [5.934, 3.952, 18.973], [5.935, 5.936, 20.391], [3.958, 5.935, 21.818], [3.957, 3.957, 23.242], [5.936, 3.957, 24.665], [5.936, 5.935, 26.088], [3.956, 5.935, 27.511], [3.956, 3.957, 28.936], [5.934, 3.958, 30.359], [5.934, 5.936, 31.785], [3.955, 5.941, 33.211]]}, "run_times": ["r²SCAN+rVV10 relaxation of a strained layer in VASP, 2 runs (4 to 32 atoms): 183 to 2,660 s each on 16 vCPUs (AMD EPYC, Intel Xeon).", "r²SCAN and HSE06 levels of a strained layer in VASP, 2 runs (4 to 32 atoms): 183 to 3,362 s each on 16 vCPUs (AMD EPYC, Intel Xeon).", "r²SCAN levels of a strained layer, without and with spin–orbit coupling, in VASP, 2 runs (4 to 32 atoms): 90 to 1,515 s each on 16 vCPUs (AMD EPYC).", "r²SCAN relaxation of the superlattice in VASP (96 atoms): 861 s on 60 vCPUs (AMD EPYC)."]}